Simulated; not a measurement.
{"formula": "RbPaAs2O6", "space_group": "R-3", "property": "Bader charges", "method": {"name": "r²SCAN, with Bader's analysis of the density", "program": "our DFT code", "known_error": "In our tests on over 100 crystals, our DFT code's and VASP's mean charges of an element differed by 0.01 e in the median, and by about 0.3 e at most, in perchlorates, where our DFT code's match a calculation with all the electrons."}, "notes": ["A Bader charge is not an oxidation state: in a salt it's usually smaller, and in an alloy it also counts how the atoms share the space.", "Our own script averages the atoms' charges, and gives any maximum of the density on a bond between two like atoms of a non-metal or metalloid to those atoms.", "The values leave out spin–orbit coupling.", "The remaining notes are on the crystal's structure and ground state.", "Few compounds of Pa have been made, so a missing competing phase is likelier than usual.", "Where empty 5f levels set the gap, that in r²SCAN can be far narrower than a hybrid functional's, and we haven't tested it against measurement.", "With spin–orbit coupling a gap in r²SCAN is usually too narrow, so it needn't be nearer the real one than the gap without."], "values": {"mean_charges_e": {"Rb": 0.87, "Pa": 3.08, "As": 1.75, "O": -1.24}, "mean_basin_volumes_Å3": {"Rb": 26.1, "Pa": 16.1, "As": 18.0, "O": 17.0}}, "structure": {"cell": {"a": 5.551, "c": 20.297}, "sites": [["Rb", "3a", 0, 0, 0], ["Pa", "3b", 0, 0, 0.5], ["As", "6c", 0, 0, 0.2668], ["O", "18f", 0.0225, 0.4192, 0.8948]], "relaxed_in": "r²SCAN", "starting_structure": "a calculated one from the Alexandria database"}, "ground_state": {"method": "r²SCAN", "program": "our DFT code", "energy_above_hull_meV_per_atom": 7, "magnetic_order": "none"}, "run_times": {"this_property": ["Our DFT code, r²SCAN single point with Bader charges (10 atoms, 245 k-points): 22 s on 4 vCPUs (Intel Xeon)."]}}